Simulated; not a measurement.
{"formula": "Li3P7", "space_group": "P2_12_12_1", "property": "infrared spectrum", "method": {"name": "r²SCAN, from the harmonic vibrations at Γ and the Born charges", "program": "dft", "known_error": "In our tests of r²SCAN on 200 measured infrared and Raman lines of 41 crystals, half of the frequencies were within 1.6% and nine in ten within 7%, soft ones worst, but no intensity was compared with a measurement."}, "notes": ["By symmetry, the optical modes are 30A, seen in Raman spectra alone; and 29B1 + 29B2 + 29B3, seen in both Raman and infrared spectra.", "Only a few kinds of bond are examined in naming a mode's motion, so it may also stretch others.", "The lines are at their harmonic, transverse frequencies. Stability away from Γ wasn't calculated. Intensities are areas, averaged over directions and for a mole of the formula as it's written. A relative one has the largest as 100, and is null where symmetry forbids the line. Brackets give the direction of the field that is absorbed. Only the main shares of the kinetic energy are given.", "The remaining notes are on the crystal's structure and ground state.", "The gap in r²SCAN is typically 20 to 30% too narrow, by our tests."], "values": {"infrared_active_lines": 87, "strongest_line_cm-1": 301, "its_intensity_km_per_mol": 311, "total_intensity_km_per_mol": 2577, "highest_polar_longitudinal_frequency_cm-1": 485, "lines": [{"frequency_cm-1": 38, "symmetry": "B3 (∥ a)", "relative_intensity": 1, "raman_active": true, "kinetic_energy": "P 86%", "motion": "turns P₇ groups"}, {"frequency_cm-1": 55, "symmetry": "A", "relative_intensity": null, "raman_active": true, "kinetic_energy": "P 93%", "motion": "shifts P₇ groups"}, {"frequency_cm-1": 58, "symmetry": "B1 (∥ c)", "relative_intensity": 0, "raman_active": true, "kinetic_energy": "P 91%", "motion": "turns P₇ groups"}, {"frequency_cm-1": 64, "symmetry": "A", "relative_intensity": null, "raman_active": true, "kinetic_energy": "P 96%", "motion": "shifts P₇ groups"}, {"frequency_cm-1": 65, "symmetry": "B2 (∥ b)", "relative_intensity": 0, "raman_active": true, "kinetic_energy": "P 87%"}, {"frequency_cm-1": 72, "symmetry": "B1 (∥ c)", "relative_intensity": 0, "raman_active": true, "kinetic_energy": "P 94%", "motion": "shifts P₇ groups"}, {"frequency_cm-1": 74, "symmetry": "B2 (∥ b)", "relative_intensity": 0, "raman_active": true, "kinetic_energy": "P 98%", "motion": "turns P₇ groups"}, {"frequency_cm-1": 75, "symmetry": "B3 (∥ a)", "relative_intensity": 0, "raman_active": true, "kinetic_energy": "P 98%", "motion": "turns P₇ groups"}, {"frequency_cm-1": 81, "symmetry": "A", "relative_intensity": null, "raman_active": true, "kinetic_energy": "P 95%", "motion": "shifts P₇ groups"}, {"frequency_cm-1": 84, "symmetry": "B2 (∥ b)", "relative_intensity": 0, "raman_active": true, "kinetic_energy": "P 94%", "motion": "turns P₇ groups"}, {"frequency_cm-1": 85, "symmetry": "B1 (∥ c)", "relative_intensity": 0, "raman_active": true, "kinetic_energy": "P 95%", "motion": "turns P₇ groups"}, {"frequency_cm-1": 87, "symmetry": "B1 (∥ c)", "relative_intensity": 0, "raman_active": true, "kinetic_energy": "P 97%", "motion": "turns P₇ groups"}, {"frequency_cm-1": 87, "symmetry": "A", "relative_intensity": null, "raman_active": true, "kinetic_energy": "P 95%", "motion": "turns P₇ groups"}, {"frequency_cm-1": 91, "symmetry": "B3 (∥ a)", "relative_intensity": 0, "raman_active": true, "kinetic_energy": "P 98%", "motion": "turns P₇ groups"}, {"frequency_cm-1": 94, "symmetry": "A", "relative_intensity": null, "raman_active": true, "kinetic_energy": "P 95%", "motion": "turns P₇ groups"}, {"frequency_cm-1": 98, "symmetry": "B3 (∥ a)", "relative_intensity": 0, "raman_active": true, "kinetic_energy": "P 98%", "motion": "shifts P₇ groups"}, {"frequency_cm-1": 99, "symmetry": "B2 (∥ b)", "relative_intensity": 0, "raman_active": true, "kinetic_energy": "P 94%"}, {"frequency_cm-1": 105, "symmetry": "B2 (∥ b)", "relative_intensity": 0, "raman_active": true, "kinetic_energy": "P 97%", "motion": "shifts P₇ groups"}, {"frequency_cm-1": 106, "symmetry": "B1 (∥ c)", "relative_intensity": 0, "raman_active": true, "kinetic_energy": "P 96%"}, {"frequency_cm-1": 110, "symmetry": "B3 (∥ a)", "relative_intensity": 2, "raman_active": true, "kinetic_energy": "P 94%", "motion": "shifts P₇ groups"}, {"frequency_cm-1": 111, "symmetry": "A", "relative_intensity": null, "raman_active": true, "kinetic_energy": "P 96%", "motion": "turns P₇ groups"}, {"frequency_cm-1": 160, "symmetry": "B3 (∥ a)", "relative_intensity": 27, "raman_active": true, "kinetic_energy": "Li 67%, P 33%"}, {"frequency_cm-1": 160, "symmetry": "A", "relative_intensity": null, "raman_active": true, "kinetic_energy": "Li 84%, P 16%"}, {"frequency_cm-1": 164, "symmetry": "B2 (∥ b)", "relative_intensity": 7, "raman_active": true, "kinetic_energy": "Li 72%, P 28%"}, {"frequency_cm-1": 164, "symmetry": "B1 (∥ c)", "relative_intensity": 12, "raman_active": true, "kinetic_energy": "Li 76%, P 24%"}, {"frequency_cm-1": 179, "symmetry": "A", "relative_intensity": null, "raman_active": true, "kinetic_energy": "P 61%, Li 39%", "motion": "bends P₇ groups"}, {"frequency_cm-1": 187, "symmetry": "A", "relative_intensity": null, "raman_active": true, "kinetic_energy": "P 51%, Li 49%"}, {"frequency_cm-1": 187, "symmetry": "B2 (∥ b)", "relative_intensity": 2, "raman_active": true, "kinetic_energy": "Li 64%, P 36%"}, {"frequency_cm-1": 188, "symmetry": "B3 (∥ a)", "relative_intensity": 0, "raman_active": true, "kinetic_energy": "P 58%, Li 42%", "motion": "bends P₇ groups"}, {"frequency_cm-1": 189, "symmetry": "A", "relative_intensity": null, "raman_active": true, "kinetic_energy": "Li 67%, P 33%"}, {"frequency_cm-1": 191, "symmetry": "B2 (∥ b)", "relative_intensity": 12, "raman_active": true, "kinetic_energy": "P 68%, Li 32%", "motion": "bends P₇ groups"}, {"frequency_cm-1": 191, "symmetry": "B1 (∥ c)", "relative_intensity": 21, "raman_active": true, "kinetic_energy": "P 51%, Li 49%"}, {"frequency_cm-1": 193, "symmetry": "B3 (∥ a)", "relative_intensity": 0, "raman_active": true, "kinetic_energy": "P 73%, Li 27%", "motion": "bends P₇ groups"}, {"frequency_cm-1": 197, "symmetry": "B1 (∥ c)", "relative_intensity": 18, "raman_active": true, "kinetic_energy": "P 64%, Li 36%", "motion": "bends P₇ groups"}, {"frequency_cm-1": 201, "symmetry": "B1 (∥ c)", "relative_intensity": 11, "raman_active": true, "kinetic_energy": "P 62%, Li 38%", "motion": "bends P₇ groups"}, {"frequency_cm-1": 205, "symmetry": "B2 (∥ b)", "relative_intensity": 0, "raman_active": true, "kinetic_energy": "P 57%, Li 43%"}, {"frequency_cm-1": 208, "symmetry": "B3 (∥ a)", "relative_intensity": 2, "raman_active": true, "kinetic_energy": "P 50%, Li 50%"}, {"frequency_cm-1": 213, "symmetry": "B1 (∥ c)", "relative_intensity": 45, "raman_active": true, "kinetic_energy": "Li 64%, P 36%"}, {"frequency_cm-1": 213, "symmetry": "A", "relative_intensity": null, "raman_active": true, "kinetic_energy": "P 87%", "motion": "bends P₇ groups"}, {"frequency_cm-1": 216, "symmetry": "B3 (∥ a)", "relative_intensity": 29, "raman_active": true, "kinetic_energy": "Li 56%, P 44%"}, {"frequency_cm-1": 220, "symmetry": "B2 (∥ b)", "relative_intensity": 0, "raman_active": true, "kinetic_energy": "P 51%, Li 49%"}, {"frequency_cm-1": 222, "symmetry": "B3 (∥ a)", "relative_intensity": 10, "raman_active": true, "kinetic_energy": "Li 77%, P 23%"}, {"frequency_cm-1": 227, "symmetry": "A", "relative_intensity": null, "raman_active": true, "kinetic_energy": "Li 65%, P 35%"}, {"frequency_cm-1": 232, "symmetry": "B2 (∥ b)", "relative_intensity": 24, "raman_active": true, "kinetic_energy": "Li 58%, P 42%"}, {"frequency_cm-1": 245, "symmetry": "B2 (∥ b)", "relative_intensity": 16, "raman_active": true, "kinetic_energy": "Li 68%, P 32%"}, {"frequency_cm-1": 245, "symmetry": "B3 (∥ a)", "relative_intensity": 0, "raman_active": true, "kinetic_energy": "Li 78%, P 22%"}, {"frequency_cm-1": 245, "symmetry": "B1 (∥ c)", "relative_intensity": 6, "raman_active": true, "kinetic_energy": "Li 72%, P 28%"}, {"frequency_cm-1": 247, "symmetry": "A", "relative_intensity": null, "raman_active": true, "kinetic_energy": "Li 67%, P 33%"}, {"frequency_cm-1": 259, "symmetry": "B2 (∥ b)", "relative_intensity": 52, "raman_active": true, "kinetic_energy": "Li 64%, P 36%"}, {"frequency_cm-1": 261, "symmetry": "A", "relative_intensity": null, "raman_active": true, "kinetic_energy": "Li 71%, P 29%"}, {"frequency_cm-1": 266, "symmetry": "B1 (∥ c)", "relative_intensity": 7, "raman_active": true, "kinetic_energy": "Li 61%, P 39%"}, {"frequency_cm-1": 268, "symmetry": "A", "relative_intensity": null, "raman_active": true, "kinetic_energy": "Li 55%, P 45%"}, {"frequency_cm-1": 268, "symmetry": "B1 (∥ c)", "relative_intensity": 18, "raman_active": true, "kinetic_energy": "Li 54%, P 46%"}, {"frequency_cm-1": 271, "symmetry": "B2 (∥ b)", "relative_intensity": 22, "raman_active": true, "kinetic_energy": "P 50%, Li 50%"}, {"frequency_cm-1": 274, "symmetry": "B1 (∥ c)", "relative_intensity": 24, "raman_active": true, "kinetic_energy": "Li 59%, P 41%"}, {"frequency_cm-1": 276, "symmetry": "B3 (∥ a)", "relative_intensity": 6, "raman_active": true, "kinetic_energy": "Li 65%, P 35%"}, {"frequency_cm-1": 277, "symmetry": "A", "relative_intensity": null, "raman_active": true, "kinetic_energy": "Li 56%, P 44%"}, {"frequency_cm-1": 284, "symmetry": "B2 (∥ b)", "relative_intensity": 45, "raman_active": true, "kinetic_energy": "Li 58%, P 42%"}, {"frequency_cm-1": 285, "symmetry": "B1 (∥ c)", "relative_intensity": 8, "raman_active": true, "kinetic_energy": "P 56%, Li 44%"}, {"frequency_cm-1": 287, "symmetry": "B3 (∥ a)", "relative_intensity": 20, "raman_active": true, "kinetic_energy": "P 69%, Li 31%", "motion": "bends P₇ groups"}, {"frequency_cm-1": 300, "symmetry": "B2 (∥ b)", "relative_intensity": 0, "raman_active": true, "kinetic_energy": "P 55%, Li 45%"}, {"frequency_cm-1": 300, "symmetry": "A", "relative_intensity": null, "raman_active": true, "kinetic_energy": "P 60%, Li 40%"}, {"frequency_cm-1": 301, "symmetry": "B3 (∥ a)", "relative_intensity": 100, "raman_active": true, "kinetic_energy": "Li 55%, P 45%"}, {"frequency_cm-1": 306, "symmetry": "A", "relative_intensity": null, "raman_active": true, "kinetic_energy": "Li 61%, P 39%"}, {"frequency_cm-1": 307, "symmetry": "B3 (∥ a)", "relative_intensity": 3, "raman_active": true, "kinetic_energy": "P 57%, Li 43%"}, {"frequency_cm-1": 311, "symmetry": "B1 (∥ c)", "relative_intensity": 37, "raman_active": true, "kinetic_energy": "Li 70%, P 30%"}, {"frequency_cm-1": 312, "symmetry": "B1 (∥ c)", "relative_intensity": 2, "raman_active": true, "kinetic_energy": "P 76%, Li 24%", "motion": "bends P₇ groups"}, {"frequency_cm-1": 314, "symmetry": "B3 (∥ a)", "relative_intensity": 17, "raman_active": true, "kinetic_energy": "P 71%, Li 29%", "motion": "bends P₇ groups"}, {"frequency_cm-1": 321, "symmetry": "B2 (∥ b)", "relative_intensity": 3, "raman_active": true, "kinetic_energy": "P 51%, Li 49%"}, {"frequency_cm-1": 322, "symmetry": "B1 (∥ c)", "relative_intensity": 1, "raman_active": true, "kinetic_energy": "P 82%, Li 18%", "motion": "stretches P–P"}, {"frequency_cm-1": 325, "symmetry": "B3 (∥ a)", "relative_intensity": 2, "raman_active": true, "kinetic_energy": "Li 57%, P 43%"}, {"frequency_cm-1": 328, "symmetry": "B2 (∥ b)", "relative_intensity": 1, "raman_active": true, "kinetic_energy": "P 92%"}, {"frequency_cm-1": 330, "symmetry": "A", "relative_intensity": null, "raman_active": true, "kinetic_energy": "P 79%, Li 21%", "motion": "stretches P–P antisymmetrically"}, {"frequency_cm-1": 333, "symmetry": "B1 (∥ c)", "relative_intensity": 28, "raman_active": true, "kinetic_energy": "Li 63%, P 37%"}, {"frequency_cm-1": 338, "symmetry": "B3 (∥ a)", "relative_intensity": 19, "raman_active": true, "kinetic_energy": "P 58%, Li 42%"}, {"frequency_cm-1": 339, "symmetry": "B2 (∥ b)", "relative_intensity": 50, "raman_active": true, "kinetic_energy": "P 50%, Li 50%"}, {"frequency_cm-1": 349, "symmetry": "A", "relative_intensity": null, "raman_active": true, "kinetic_energy": "P 53%, Li 47%"}, {"frequency_cm-1": 350, "symmetry": "B3 (∥ a)", "relative_intensity": 26, "raman_active": true, "kinetic_energy": "P 89%", "motion": "stretches P–P"}, {"frequency_cm-1": 351, "symmetry": "B1 (∥ c)", "relative_intensity": 2, "raman_active": true, "kinetic_energy": "P 86%", "motion": "stretches P–P"}, {"frequency_cm-1": 353, "symmetry": "B2 (∥ b)", "relative_intensity": 10, "raman_active": true, "kinetic_energy": "Li 58%, P 42%"}, {"frequency_cm-1": 354, "symmetry": "A", "relative_intensity": null, "raman_active": true, "kinetic_energy": "P 78%, Li 22%", "motion": "stretches P–P antisymmetrically"}, {"frequency_cm-1": 357, "symmetry": "B2 (∥ b)", "relative_intensity": 0, "raman_active": true, "kinetic_energy": "P 74%, Li 26%", "motion": "stretches P–P"}, {"frequency_cm-1": 358, "symmetry": "B1 (∥ c)", "relative_intensity": 0, "raman_active": true, "kinetic_energy": "P 54%, Li 46%"}, {"frequency_cm-1": 371, "symmetry": "B3 (∥ a)", "relative_intensity": 6, "raman_active": true, "kinetic_energy": "Li 61%, P 39%"}, {"frequency_cm-1": 374, "symmetry": "B3 (∥ a)", "relative_intensity": 4, "raman_active": true, "kinetic_energy": "Li 51%, P 49%"}, {"frequency_cm-1": 375, "symmetry": "A", "relative_intensity": null, "raman_active": true, "kinetic_energy": "Li 57%, P 43%"}, {"frequency_cm-1": 378, "symmetry": "A", "relative_intensity": null, "raman_active": true, "kinetic_energy": "P 60%, Li 40%"}, {"frequency_cm-1": 384, "symmetry": "B1 (∥ c)", "relative_intensity": 6, "raman_active": true, "kinetic_energy": "Li 53%, P 47%"}, {"frequency_cm-1": 394, "symmetry": "B2 (∥ b)", "relative_intensity": 7, "raman_active": true, "kinetic_energy": "Li 50%, P 50%"}, {"frequency_cm-1": 421, "symmetry": "A", "relative_intensity": null, "raman_active": true, "kinetic_energy": "P 91%", "motion": "stretches P–P"}, {"frequency_cm-1": 423, "symmetry": "B2 (∥ b)", "relative_intensity": 0, "raman_active": true, "kinetic_energy": "P 94%", "motion": "stretches P–P"}, {"frequency_cm-1": 425, "symmetry": "B1 (∥ c)", "relative_intensity": 1, "raman_active": true, "kinetic_energy": "P 92%", "motion": "stretches P–P"}, {"frequency_cm-1": 426, "symmetry": "B3 (∥ a)", "relative_intensity": 2, "raman_active": true, "kinetic_energy": "P 91%", "motion": "stretches P–P"}, {"frequency_cm-1": 438, "symmetry": "B3 (∥ a)", "relative_intensity": 0, "raman_active": true, "kinetic_energy": "P 99%", "motion": "stretches P–P antisymmetrically"}, {"frequency_cm-1": 439, "symmetry": "A", "relative_intensity": null, "raman_active": true, "kinetic_energy": "P 97%", "motion": "stretches P–P antisymmetrically"}, {"frequency_cm-1": 442, "symmetry": "B2 (∥ b)", "relative_intensity": 2, "raman_active": true, "kinetic_energy": "P 99%", "motion": "stretches P–P antisymmetrically"}, {"frequency_cm-1": 442, "symmetry": "B1 (∥ c)", "relative_intensity": 6, "raman_active": true, "kinetic_energy": "P 98%", "motion": "stretches P–P antisymmetrically"}, {"frequency_cm-1": 447, "symmetry": "A", "relative_intensity": null, "raman_active": true, "kinetic_energy": "P 99%", "motion": "stretches P–P"}, {"frequency_cm-1": 448, "symmetry": "B2 (∥ b)", "relative_intensity": 4, "raman_active": true, "kinetic_energy": "P 97%", "motion": "stretches P–P"}, {"frequency_cm-1": 449, "symmetry": "B3 (∥ a)", "relative_intensity": 0, "raman_active": true, "kinetic_energy": "P 98%", "motion": "stretches P–P"}, {"frequency_cm-1": 450, "symmetry": "B1 (∥ c)", "relative_intensity": 1, "raman_active": true, "kinetic_energy": "P 97%", "motion": "stretches P–P antisymmetrically"}, {"frequency_cm-1": 451, "symmetry": "A", "relative_intensity": null, "raman_active": true, "kinetic_energy": "P 99%", "motion": "stretches P–P"}, {"frequency_cm-1": 453, "symmetry": "B2 (∥ b)", "relative_intensity": 0, "raman_active": true, "kinetic_energy": "P 98%", "motion": "stretches P–P"}, {"frequency_cm-1": 455, "symmetry": "B1 (∥ c)", "relative_intensity": 0, "raman_active": true, "kinetic_energy": "P 94%", "motion": "stretches P–P symmetrically"}, {"frequency_cm-1": 458, "symmetry": "B3 (∥ a)", "relative_intensity": 0, "raman_active": true, "kinetic_energy": "P 95%", "motion": "stretches P–P"}, {"frequency_cm-1": 465, "symmetry": "A", "relative_intensity": null, "raman_active": true, "kinetic_energy": "P 100%", "motion": "stretches P–P"}, {"frequency_cm-1": 466, "symmetry": "B1 (∥ c)", "relative_intensity": 4, "raman_active": true, "kinetic_energy": "P 98%", "motion": "stretches P–P"}, {"frequency_cm-1": 467, "symmetry": "B2 (∥ b)", "relative_intensity": 0, "raman_active": true, "kinetic_energy": "P 99%", "motion": "stretches P–P"}, {"frequency_cm-1": 467, "symmetry": "B3 (∥ a)", "relative_intensity": 14, "raman_active": true, "kinetic_energy": "P 97%", "motion": "stretches P–P"}, {"frequency_cm-1": 476, "symmetry": "B3 (∥ a)", "relative_intensity": 3, "raman_active": true, "kinetic_energy": "P 98%", "motion": "stretches P–P"}, {"frequency_cm-1": 477, "symmetry": "B1 (∥ c)", "relative_intensity": 2, "raman_active": true, "kinetic_energy": "P 99%", "motion": "stretches P–P"}, {"frequency_cm-1": 478, "symmetry": "B2 (∥ b)", "relative_intensity": 8, "raman_active": true, "kinetic_energy": "P 99%", "motion": "stretches P–P"}, {"frequency_cm-1": 478, "symmetry": "A", "relative_intensity": null, "raman_active": true, "kinetic_energy": "P 98%", "motion": "stretches P–P"}, {"frequency_cm-1": 481, "symmetry": "B1 (∥ c)", "relative_intensity": 1, "raman_active": true, "kinetic_energy": "P 99%", "motion": "stretches P–P"}, {"frequency_cm-1": 481, "symmetry": "A", "relative_intensity": null, "raman_active": true, "kinetic_energy": "P 98%", "motion": "stretches P–P"}, {"frequency_cm-1": 482, "symmetry": "B2 (∥ b)", "relative_intensity": 2, "raman_active": true, "kinetic_energy": "P 97%", "motion": "stretches P–P"}, {"frequency_cm-1": 484, "symmetry": "B3 (∥ a)", "relative_intensity": 1, "raman_active": true, "kinetic_energy": "P 98%", "motion": "stretches P–P"}]}, "structure": {"cell": {"a": 7.625, "b": 9.831, "c": 10.536}, "sites": [["Li", "4a", 0.0703, 0.0255, 0.0147], ["Li", "4a", 0.0977, 0.801, 0.8093], ["Li", "4a", 0.1508, 0.6929, 0.3161], ["P", "4a", 0.0334, 0.9298, 0.2343], ["P", "4a", 0.0339, 0.9436, 0.566], ["P", "4a", 0.0945, 0.6334, 0.0048], ["P", "4a", 0.1265, 0.2816, 0.0046], ["P", "4a", 0.1366, 0.0483, 0.3882], ["P", "4a", 0.1841, 0.4287, 0.6178], ["P", "4a", 0.218, 0.3747, 0.1805]], "relaxed_in": "r²SCAN", "starting_structure": "a calculated one from the Materials Project"}, "ground_state": {"method": "r²SCAN", "program": "dft", "energy_above_hull_meV_per_atom": 3, "magnetic_order": "none"}, "notes_on_the_results": {"notes": ["The Born charges, as means over directions and each element's atoms, are 1.25 for Li and −0.54 for P. A line's dipole needn't follow from the mean Born charges, since their principal values run from 0.36 to 1.75 for Li and from −1.30 to 0.28 for P."]}, "run_times": {"this_property": ["r²SCAN DFPT Γ-point phonons, permittivity and Born charges with their ground state (40 atoms, 24 k-points, further k-points of its own for the field's response): 3.8 min on 16 vCPUs (AMD EPYC)."]}}